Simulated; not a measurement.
{"formula": "ZrTiMn11", "space_group": "Cm", "property": "magnetic ground state among collinear orders", "method": {"name": "r²SCAN", "program": "dft", "known_error": "On metals of V to Ni other than oxides and halides in our tests, it told rightly whether a magnet has a net moment or is an antiferromagnet in 82 of 96, made strong magnets' net moments 14% too large on average, and gave moments to 13 of 22 that have no magnetic order. Its competing phases and elements may have used any of our builds. Put on one zero, their energies agreed within 0.13 meV per atom in nine of ten, but about one magnetic run in fifty ended in another state."}, "notes": ["The moments are spins alone, and a site's is that within a sphere whose radius is about 0.4 of its atom's shortest bond.", "A label such as Mn2 counts that element's sites, in the structure's order.", "Plain r²SCAN's moments in the antiferromagnetic metals that we tested were about right where the measured ones are large, but 1 to 2 μB too high where those are about 2 μB or less. Plain r²SCAN also gives moments, small or large, to many metals that have no magnetic order.", "r²SCAN's large moments on Mn made several metals' volumes over 5% too large in our tests."], "caution": "Some of these results are doubtful; see the notes after them.", "structure": {"cell": {"a": 10.101, "b": 8.964, "c": 5.024, "beta": 119.51}, "sites": [["Zr", "2a", 0, 0, 0], ["Ti", "2a", 0.3535, 0, 0.3569], ["Mn", "2a", 0.1972, 0, 0.7028], ["Mn", "2a", 0.6399, 0, 0.6924], ["Mn", "2a", 0.7551, 0, 0.2871], ["Mn", "4b", 0.223, 0.2569, 0.4838], ["Mn", "4b", 0.2272, 0.2386, 0.9921], ["Mn", "4b", 0.4727, 0.1516, 0.9331], ["Mn", "4b", 0.4763, 0.3013, 0.4516]], "relaxed_in": "r²SCAN", "starting_structure": "a calculated one, made by putting other elements into a structure from the Materials Project or the Crystallography Open Database and relaxing it with the learned potential PET-OMat"}, "values": {"magnetic_order": "antiferromagnetic", "kind_of_order_is_decided_in_this_method": false, "net_moment_μB_per_formula_unit": 0.0, "site_moments_μB": {"Zr": [0.14, -0.14], "Ti": [0.81, -0.81], "Mn2": [3.52, -3.52], "Mn3": [3.52, -3.52], "Mn1": [3.42, -3.42], "Mn7": [3.52, -3.52], "Mn6": [3.65, -3.65], "Mn5": [3.21, -3.21], "Mn4": [3.31, -3.31]}, "list_of_orders": [{"order": "spins opposed in all of the Mn–Mn pairs at 2.51 Å, none at 2.54 Å, 5/7 at 2.56 Å and all at 2.59 Å", "energy_meV_per_magnetic_atom": -206}, {"order": "spins opposed in all of the Mn–Mn pairs at 2.51 Å, none at 2.54 Å, 4/7 at 2.56 Å and all at 2.59 Å", "energy_meV_per_magnetic_atom": -206}, {"order": "spins opposed in all of the Mn–Mn pairs at 2.51 Å, none at 2.54 Å, 3/7 at 2.56 Å and 3/4 at 2.59 Å", "energy_meV_per_magnetic_atom": -202}, {"order": "spins opposed in half of the Mn–Mn pairs at 2.51 Å, none at 2.54 Å, 5/7 at 2.56 Å and 3/4 at 2.59 Å", "energy_meV_per_magnetic_atom": -200}, {"order": "the ground state's order (spins opposed in half of the Mn–Mn pairs at 2.51 Å, all at 2.54 Å, 4/7 at 2.56 Å and half at 2.59 Å)", "energy_meV_per_magnetic_atom": -185}, {"order": "parallel spins on Mn with Zr and Ti opposed", "energy_meV_per_magnetic_atom": 0}]}, "ground_state": {"method": "r²SCAN", "program": "dft", "energy_above_hull_meV_per_atom": 72}, "notes_on_the_results": {"notes": ["By their coarse meshes of k-points, the list's energies can be several meV off.", "The crystal's relaxation began in space group Imm2 with 13 atoms in the primitive cell, and didn't keep that symmetry.", "The magnetic order is undecided, since the lowest states are too close to rank with confidence. One of them has a net moment of 4.9 μB per formula unit, and the values are for another. Spins are opposed in all of the Mn4–Mn7 pairs at 2.47 Å and in all of the Mn3–Mn4 pairs at 2.48 Å.", "This is the lowest state found from 102 collinear starts. The list's distances and energies, per Mn, are from rougher runs with fewer k-points, on one structure from earlier in the search, far from the final one. With the two compared states relaxed and with the full k-points, this state lies 59 meV per Mn below the state that parallel spins led to. The order that is lowest in the list ends 14.6 meV per Mn above this one. Some spins of a parallel start turned over by themselves, so there is no relaxed parallel state to compare with. The list leaves out further states, from −196 up.", "By our own fit to the orders' energies, the couplings compete. So a non-collinear order, which this search leaves out, may be lower."]}}